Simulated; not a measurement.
{"formula": "Tl3TaS4", "space_group": "I-43m", "property": "the band gap in the modified Becke–Johnson potential, a semilocal stand-in for a hybrid", "method": {"name": "the mBJ potential, starting from the crystal as relaxed in r²SCAN+rVV10", "program": "VASP 6.6.1", "run_in": "mBJ", "in_general": "Tran and Blaha's potential (2009) is made for gaps. It is self-consistent on the ground state's structure and magnetic order, without spin–orbit coupling. In our tests against measured gaps, it erred by 0.2 eV without bias for 29 common s–p semiconductors, where r²SCAN was 0.55 too low. mBJ averaged 0.7 too low for wide-gap insulators, 0.4 for empty d shells and 1.3 for copper(I). Open d shells can be far off. VASP gives the potential and its levels, and our own scripts find the band edges.", "caveats": ["The authors of mBJ fitted its two parameters to the measured band gaps of 23 solids, and this crystal may have been among them."]}, "structure": {"cell": {"a": 7.652}, "sites": [["Tl", "6b", 0, 0.5, 0.5], ["Ta", "2a", 0, 0, 0], ["S", "8c", 0.1718, 0.1718, 0.1718]], "relaxed_in": "r²SCAN+rVV10", "starting_structure": "a measured one from the Crystallography Open Database"}, "values": {"band_gap_in_mBJ_in_eV": 3.07, "excess_of_the_least_direct_gap_over_the_band_gap_in_mBJ_in_eV": 0}, "notes_on_the_results": {"notes": ["Band gap in mBJ, by VASP, on the structure that r²SCAN+rVV10 gave: 3.07 eV, direct, at N.", "The potential's strength c, which follows from the cell's mean of |∇ρ|/ρ, is 1.25. Becke and Johnson's own potential has c = 1.", "Band gap in r²SCAN+rVV10 itself, by our DFT code in the ground state: 2.81 eV, indirect, from N to H."]}, "run_times": {"this_calculation": ["VASP, mBJ ground state and band-edge search (8 atoms, 4×4×4 k-mesh): 79 s on 16 vCPUs (Intel Xeon)."]}}